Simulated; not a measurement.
{"formula": "Ti2NbNi2Al5", "space_group": "P4/mbm", "property": "relaxed structure and formation energy", "method": {"name": "r²SCAN", "program": "dft", "known_error": "On alloys and other crystals with few anions or none in our tests, it missed measured formation enthalpies by 0.05 eV per atom and volumes by 1.5% on average. Its competing phases and elements may have used any of our builds. Put on one zero, their energies agreed within 0.13 meV per atom in nine of ten, but about one magnetic run in fifty ended in another state."}, "notes": ["A learned potential took the relaxation's first steps, and DFT finished it. No distortion of lower symmetry was looked for, except any that an order of spins or orbitals brings, so the crystal may be unstable against one.", "The hull is built from a list of measured and predicted phases of these elements, in the same method. Most of those were relaxed by a learned potential and then loosely by DFT, which in a few left the potential's cell as it was.", "In our tests the cohesive energies of 22 transition metals missed by 0.4 eV per atom on average, and a compound carries its elements' errors in proportion.", "The states at the Fermi level are averaged over about 0.1 eV.", "A label such as Al1 counts that element's sites, in the structure's order.", "Our list of phases has no other structure of this formula, so none was compared."], "values": {"formation_energy_eV_per_atom": -0.494, "energy_above_hull_meV_per_atom": 80, "cohesive_energy_eV_per_atom": 4.8, "band_gap_eV": 0.0, "states_at_fermi_level_per_eV_per_atom": 0.69, "unenhanced_sommerfeld_coefficient_mJ_per_K2_per_mol_of_atoms": 1.62, "density_g_per_cm3": 4.98, "volume_Å3_per_atom": 14.7, "magnetic_order": "none", "dimensions_of_bonding": 3, "is_polar": false, "nearest_neighbours_Å": {"Ni–Al": 2.46, "Ti–Ni": 2.5, "Nb–Al": 2.74}, "neighbours": {"Ti": "3 Ni (1 at 2.50 and 2 at 2.61 Å), 10 Al (2 at 2.90, 4 at 2.96 and 4 at 3.06 Å) and 2 Nb at 3.20 Å", "Nb": "8 Al at 2.74 Å and 4 Ti at 3.20 Å", "Ni": "6 Al (2 at 2.46 and 4 at 2.48 Å) and 3 Ti (1 at 2.50 and 2 at 2.61 Å)", "Al1": "4 Ni at 2.46 Å, 4 Al at 2.59 Å and 4 Ti at 2.90 Å", "Al2": "2 Ni at 2.48 Å, 4 Al (1 at 2.59, 1 at 2.68 and 2 at 2.72 Å), 2 Nb at 2.74 Å and 4 Ti (2 at 2.96 and 2 at 3.06 Å)"}, "shortest_distances_of_other_pairs_Å": {"Ni–Ni": 2.97, "Nb–Ni": 3.45, "Ti–Ti": 3.91, "Nb–Nb": 3.91}, "lowest_mixture_of_other_formulas": [{"formula": "Nb2NiAl3", "space_group": "P6_3/mmc", "share_of_atoms": 0.3, "formation_energy_eV_per_atom": -0.578, "structure_is_from": "OQMD"}, {"formula": "Ti2NiAl3", "space_group": "P6_3/mmc", "share_of_atoms": 0.273, "formation_energy_eV_per_atom": -0.544, "structure_is_from": "the Materials Project"}, {"formula": "Ti6Ni7Al16", "space_group": "Fm-3m", "share_of_atoms": 0.264, "formation_energy_eV_per_atom": -0.604, "structure_is_from": "the Materials Project"}, {"formula": "Ti4Ni3Al5", "space_group": "Amm2", "share_of_atoms": 0.164, "formation_energy_eV_per_atom": -0.569, "structure_is_from": "our own calculations"}], "energy_above_that_mixture_meV_per_atom": 80}, "structure": {"cell": {"a": 8.668, "c": 3.914}, "sites": [["Ti", "4g", 0.1751, 0.6751, 0], ["Nb", "2a", 0, 0, 0], ["Ni", "4g", 0.3791, 0.8791, 0], ["Al", "2c", 0, 0.5, 0.5], ["Al", "8j", 0.0708, 0.2102, 0.5]], "relaxed_in": "r²SCAN", "before_relaxation": {"source": "a calculated one from the Alexandria database", "space_group": "P4/mbm", "cell": {"a": 8.732, "c": 3.931}, "sites": [["Ti", "4g", 0.1747, 0.6747, 0], ["Nb", "2a", 0, 0, 0], ["Ni", "4g", 0.3782, 0.8782, 0], ["Al", "2c", 0, 0.5, 0.5], ["Al", "8j", 0.0707, 0.2096, 0.5]]}}, "notes_on_the_results": {"notes": ["The formation energy is relative to ω-Ti (lower in r²SCAN than its usual form), bcc Nb, ferromagnetic fcc Ni and fcc Al.", "No lower state came from starting with parallel or opposed spins."]}, "run_times": {"relaxation_and_ground_state": ["The learned potential PET-OMat, first guess at the structure, which DFT may not use (20 atoms): 8 s on 4 vCPUs (AMD EPYC).", "r²SCAN single point, 5 runs (20 atoms): from 16 s (108 k-points, light settings) to 59 s (108 k-points, spin-polarised, light settings) on 4 vCPUs (Intel Xeon), summing to 3.0 min.", "r²SCAN single point, 6 runs: from 13 s to 64 s (both of those: 40 atoms, 54 k-points, spin-polarised, light settings) on 16 vCPUs, summing to 2.3 min.", "r²SCAN relaxation (20 atoms, 126 k-points, 5 steps): 13 s on 16 vCPUs (Intel Xeon).", "r²SCAN single point with band energies (20 atoms, 160 k-points, bands at 103 k-points): 8 s on 16 vCPUs (AMD EPYC).", "Together these used 55 vCPU-minutes."]}}